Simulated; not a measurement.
{"formula": "U5Ge4", "space_group": "P6_3/mcm", "property": "orbital make-up of the electronic states", "method": {"name": "r²SCAN, with Löwdin's projections of the states", "program": "our DFT code", "known_error": "In our tests on 61 crystals, our DFT code and VASP agreed within 0.05 eV on a centre and 1 point on a share nine times in ten, but another choice of orbitals often changes a share by 10 to 60% of itself, and typically moves a centre by 0.1 eV, or by 0.3 for an early metal's d and 0.7 for a metal's p."}, "notes": ["Our DFT code projects the states on free atoms' orbitals, made orthogonal by Löwdin's method, and our own script averages over energy, so counts and shares are approximate.", "A shell's centre is the mean energy of the middle 80% of its filled states, over all its element's atoms, and its marks are the means around their 10% and 90% points. Its count includes its share of the bonds, so a formally empty shell has one too.", "Energies are from the Fermi level, and states are counted down to −12 eV, or −17 for U 6d, Ge 4s and Ge 4p. A shell may have gaps between its marks, so its centre is a mean and needn't be a level. Weight in a distant band can pull a mark far out, and the centre too.", "In reality the 5f states of U are much changed by spin–orbit coupling and by correlation, which are left out, so their figures are only a rough guide.", "Densities of states are of both spins, and are converged to about 5%, except beside narrow peaks and in dips. Those at the Fermi level are averaged over about 0.1 eV, so beside a steep edge they take in its tail.", "The rest of the states lies in shells that aren't named, such as most elements' outer s, or in no orbital, as between the atoms. Most metals' empty p shells aren't projected on, so their neighbours' counts and shares take in part of that weight.", "The d shell of U is wide enough to take in part of the neighbours' states, so its weight in the filled states and at the Fermi level can be too high.", "The remaining notes are on the crystal's structure and ground state.", "A partly filled 5f shell has several states in r²SCAN, and a calculation can end in one that is up to 0.1 eV per atom above the lowest, with another gap and another ranking of the magnetic orders. In our tests, r²SCAN's volumes for metals with moments on uranium ran from 4% too small to 7% too large.", "DFT can miss strong correlation in the 5f bands of uranium, so the real states at the Fermi level may be quite different.", "r²SCAN can give a metal moments that are too large, or that the real one lacks, and can choose the wrong order."], "caution": "The crystal's structure or ground state is in some doubt; see the notes after the results.", "values": {"filled_shells": {"U 6d": {"electrons_per_atom": 2.6, "centre_eV": -2.5, "lower_mark_eV": -7.4, "upper_mark_eV": -0.6}, "U 5f": {"electrons_per_atom": 2.9, "centre_eV": -0.66, "lower_mark_eV": -1.8, "upper_mark_eV": -0.2}, "Ge 4s": {"electrons_per_atom": 1.2, "centre_eV": -8.12, "lower_mark_eV": -8.9, "upper_mark_eV": -5.9}, "Ge 4p": {"electrons_per_atom": 2.6, "centre_eV": -2.06, "lower_mark_eV": -3.7, "upper_mark_eV": -0.6}}, "states_at_the_fermi_level_per_eV_per_atom": 0.85, "mean_states_per_eV_per_atom_in_ranges_from_the_fermi_level": {"−1.5 to 0 eV": 1.54, "−0.3 to 0 eV": 1.58, "0 to 0.3 eV": 0.91, "0 to 1.5 eV": 1.77}, "shares_at_the_fermi_level_percent": {"U 5f": 77, "U 6d": 13, "Ge 4p": 8, "the rest": 2}, "states_at_the_fermi_level_per_eV_per_atom_of_its_element": {"U 6d": 0.19, "U 5f": 1.17, "Ge 4s": 0.007, "Ge 4p": 0.15}}, "structure": {"cell": {"a": 8.955, "c": 5.995}, "sites": [["U", "4d", "1/3", "2/3", 0], ["U", "6g", 0.2781, 0, 0.25], ["Ge", "2b", 0, 0, 0], ["Ge", "6g", 0.6208, 0, 0.25]], "relaxed_in": "r²SCAN", "starting_structure": "a calculated one from the Materials Project"}, "ground_state": {"method": "r²SCAN", "program": "our DFT code", "energy_above_hull_meV_per_atom": 0, "magnetic_order": "ferromagnetic"}, "notes_on_the_results": {"notes": ["Within 1.5 eV of the Fermi level the density of states, per eV and atom and averaged over about 0.1 eV, is highest (2.54) at +1.25 eV. Within 1.5 eV of the Fermi level it is lowest (0.83) at +0.05 eV.", "The remaining notes are on the crystal's structure and ground state.", "The ground state's moments on uranium are the spins alone, without the orbital moments that spin–orbit coupling brings. The real moments on uranium, and their order, may be quite different, and in many such metals they vanish.", "Spin–orbit coupling takes the ground state's density of states at the Fermi level from 0.85 to 1.14 per eV per atom. So large a change may come from a sharp peak, and is then unreliable."]}, "run_times": {"this_property": ["Our DFT code, r²SCAN single point with density of states (18 atoms, 150 k-points, 891-point k-mesh for the density of states, spin-polarised): 2.5 min on 16 vCPUs (AMD EPYC)."]}}